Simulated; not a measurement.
{"formula": "Ag2AlF5", "space_group": "Cmcm", "property": "effective masses", "method": {"name": "r²SCAN without spin–orbit coupling or phonons, as the bare bands' conductivity masses, averaged over each edge's carriers at 300 K", "program": "The DFT code and BoltzTraP2 26.3.1"}, "notes": ["A carrier's mass is the harmonic mean over directions.", "The distance to the next band is the least at one k-point, among the states within 0.1 eV of the edge.", "Values are capped at 50 mₑ. A heavier mass is only rough, and the interpolation's noise can make it far too light.", "Coordinates of k are in the reciprocal axes of the conventional cell.", "The remaining notes are on the crystal's structure and ground state.", "r²SCAN puts Cu's and Ag's filled d levels too high, so such a compound's gap is typically 1 to 2 eV too narrow, and can close."], "caution": "Some of these results are doubtful; see the notes after them.", "structure": {"cell": {"a": 9.39, "b": 6.081, "c": 7.187}, "sites": [["Ag", "8g", 0.1494, 0.5308, 0.25], ["Al", "4a", 0, 0, 0], ["F", "4c", 0, 0.9416, 0.25], ["F", "8e", 0.1915, 0, 0], ["F", "8f", 0, 0.2896, 0.0396]], "relaxed_in": "r²SCAN", "starting_structure": "a calculated one, made by putting other elements into a structure from the Materials Project or the Crystallography Open Database and relaxing it with the learned potential PET-OMat"}, "values": {"electron_mass_mₑ": 0.55, "electron_masses_by_direction_mₑ": {"along c": 0.5, "along a": 0.55, "along b": 0.61}, "electron_density_of_states_mass_mₑ": 0.55, "effective_density_of_conduction_states_at_300_K_per_cm3": 1e+19, "conduction_bottom_at": "Γ", "distance_to_the_next_conduction_band_eV": 2.46, "hole_mass_mₑ": 17, "hole_masses_by_direction_mₑ": {"along c": 7.0, "along a": 34, "along b": "over 50"}, "hole_density_of_states_mass_mₑ": 23, "effective_density_of_valence_states_at_300_K_per_cm3": 2.7e+21, "valence_top_at": "zone-boundary point k = (0.5, 0.5, 0)", "distance_to_the_next_valence_band_eV": 0.0}, "ground_state": {"method": "r²SCAN", "program": "dft", "energy_above_hull_meV_per_atom": 33, "magnetic_order": "none"}, "notes_on_the_results": {"notes": ["Holes, whose edge lies at the zone-boundary point k = (0.5, 0.5, 0): 6.96 mₑ along c, 34.3 along a and 610 along b, with a harmonic mean of 17.2. Their density-of-states mass, with all bands and valleys, is 22.9 mₑ. At the edge's own wavevector, the next band lies 0.18 eV lower. Among the states within 0.1 eV of the edge, that vertical distance falls to zero.", "The gap of these bands, 2.15 eV, is well under HSE06's with spin–orbit coupling, 3.65, so their edges may be other states than the real ones, or have other shapes.", "The remaining notes are on the crystal's structure and ground state.", "The crystal's relaxation moved far from the starting structure.", "The crystal lies 33 meV per atom above another structure of this formula, one from Alexandria in space group Immm."], "on_the_method": {"known_error": "We have no test on bands as narrow as its holes', whose masses depend strongly on the functional, and whose real carriers often hop as small polarons."}}, "run_times": {"this_property": ["r²SCAN single point with band energies, 3 runs (16 atoms, 48 k-points): from 7 s (bands at 4 k-points) to 12 s (bands at 52 k-points) on 4 vCPUs (AMD EPYC), summing to 26 s.", "r²SCAN single point with band energies, 4 runs (16 atoms, 48 k-points): from 11 s (bands at 251 k-points) to 21 s (bands at 320 k-points) on 16 vCPUs (AMD EPYC), summing to 63 s.", "BoltzTraP2, band interpolation and Boltzmann transport (16 atoms, 7 bands, 438 irreducible k-points): 22 s on 4 vCPUs (AMD EPYC).", "Together these used 20 vCPU-minutes."]}}